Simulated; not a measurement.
{"material": "amorphous Sb₂₂Ge₁₀Se₆₈", "family": "chalcogenide glasses", "design": {"Ge": 10, "As": 0, "Sb": 22, "Si": 0, "Ga": 0, "chalcogens": {"Se": 100}}, "nominal_atomic_percent": {"Sb": 22, "Ge": 10, "Se": 68.0}, "method": "Two learned potentials were used, both NEPs fitted to r²SCAN-D3. The second is the first, fitted further with 1,739 structures of Sb with S, Se or Te. The first cooled 16 melts of about 400 atoms from 1400 K at 0.5 K/ps in LAMMPS. The second cooled 16 melts of about 400 atoms from 1400 K at 0.5 K/ps in LAMMPS. The melts were cooled under 0.1 GPa, which was then released. The density and the number density are the first potential's, at 300 K, over the 16 of its glasses that stayed amorphous. The neighbours are the second's, at 300 K, over the 16 of its own that stayed amorphous, and its density is given apart, as that hasn't been compared with measurements. The mean coordination counts an atom's neighbours, which lie within 1.18 times the sum of the covalent radii. The neighbours are counted in the same way. The rest are means over small cells of about 81 atoms, which the second potential quenched faster, at its own density. r²SCAN-D3 in the DFT code relaxed the atoms without spin, with the volume held, and HSE06 was run on the result. A gap lies between a cell's highest filled and lowest empty levels at Γ. The gap without tail states leaves about four orbitals per hundred atoms out of each band. The formation energy is from the elements' crystals, with no correction. The quench is many orders of magnitude faster than any real melt's, and the glass has no hydrogen or pores, so a deposited film may be denser or lighter. This composition may crystallise or unmix when it is really melted. The potentials' structures are approximate, which can leave the gaps a little too narrow, and the second's haven't been compared with measurements.", "check_against_measurements": {"summary": "This method's density was compared with 44 bulk chalcogenide glasses. It was 5% low on average and 12% low at worst, and a change between any two was off by 4.4% (root mean square). Between like glasses of one series it did no better than keeping the volume of an atom constant. The error follows the composition, for a reason that is unchecked. Ge–As–Se glasses with at most 25% Ge and at least 60% Se were 6 to 10% too light and GeS₂ 12%, while selenides with 33 to 40% Ge were within 2%, glasses with Ga within about 3%, and tellurides 0 to 5% too light. The number density is the same quantity over the known mean mass, so it has the same errors. No deposited film was compared, and nor was any gap, formation energy or coordination number.", "properties": {"density": {"bar": "met", "least_change_taken_as_resolved": "13%"}, "number density": {"bar": "met", "least_change_taken_as_resolved": "13%"}}}, "density_g_per_cm3": {"mean": 4.743, "standard_error": 0.006}, "atoms_per_nm3": {"mean": 32.552, "standard_error": 0.044}, "mean_coordination": {"mean": 2.48, "standard_error": 0.005}, "formation_energy_ev_per_atom": {"mean": -0.155, "standard_error": 0.005}, "r2scan_gap_ev": null, "r2scan_gap_without_tail_states_ev": {"mean": 1.67, "standard_error": 0.066}, "hse06_gap_ev": null, "hse06_gap_without_tail_states_ev": {"mean": 2.151, "standard_error": 0.077}, "each_glass_density_g_per_cm3": [4.775, 4.754, 4.716, 4.731, 4.721, 4.756, 4.718, 4.76, 4.747, 4.727, 4.718, 4.768, 4.731, 4.704, 4.776, 4.789], "neighbours": {"Ge": {"Ge": {"number": 0.006, "distance_angstrom": 2.397}, "Sb": {"number": 0.003, "distance_angstrom": 2.697}, "Se": {"number": 3.989, "distance_angstrom": 2.39}}, "Sb": {"Ge": {"number": 0.001, "distance_angstrom": 2.697}, "Se": {"number": 3.141, "distance_angstrom": 2.659}}, "Se": {"Ge": {"number": 0.587, "distance_angstrom": 2.39}, "Sb": {"number": 1.016, "distance_angstrom": 2.659}, "Se": {"number": 0.439, "distance_angstrom": 2.364}}}, "small_cells": {"asked": 6, "relaxed": 6, "with_hse06": 6, "whose_relaxation_ended_early": 0, "with_crystalline_order": 0}, "second_potentials_density_g_per_cm3": {"mean": 4.635, "standard_error": 0.011}, "notes_on_the_results": {"why_null": "Values of r2scan_gap_ev and hse06_gap_ev that aren't known to be sound are left out."}, "run_times": ["the first learned potential's quench at 0.5 K/ps in LAMMPS, 4 melts to a run, 4 runs (400 atoms): 6,045 to 6,534 s each on 4 vCPUs (AMD EPYC).", "the second learned potential's quench at 0.5 K/ps in LAMMPS, 16 melts to a run: 5,256 s on 16 vCPUs (Intel Xeon).", "the second learned potential's quench of small cells in LAMMPS, 6 cells to a run: 135 s on 8 vCPUs (AMD EPYC).", "r²SCAN-D3 relaxation of the atoms in the DFT code, 6 cells to a run: 283 s on 16 vCPUs (AMD EPYC).", "HSE06 single point, 6 cells to a run: 305 s on 16 vCPUs (Intel Xeon).", "r²SCAN-D3 single point, 6 cells to a run: 111 s on 16 vCPUs (Intel Xeon)."]}